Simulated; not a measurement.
{"formula": "Bi2O2Te", "space_group": "I4/mmm", "property": "band gap's change with temperature", "method": {"name": "the non-adiabatic theory of Allen, Heine and Cardona, with r²SCAN's electrons and harmonic phonons from displaced atoms in a supercell", "program": "VASP 6.6.1, with our DFT code for the Born charges and the electronic permittivity; UPET 0.3.1 for the learned potentials; phonopy 4.13.0 to test the phonons; and our own scripts for the force constants, the longest polar waves and Fröhlich's estimate", "known_error": "In our tests on tetrahedral group IV, III–V and II–VI semiconductors, 12 slopes near 300 K were typically 12% off measurement, mostly too gentle, and 15 zero-point shifts 40% off (most against the values in Miglio et al., arXiv:2011.12765), mostly too large in size, but other crystals may err far more: in LiH the method missed nearly all of the gap's measured fall from 0 to 300 K."}, "notes": ["The phonons were calculated in one supercell, of 80 atoms and with one wave vector for its electrons, and interpolated to a mesh of 20×20×20, with a correction for longer polar waves.", "A broadening of the levels by 20 meV leaves the polar phonons' part of the slope unsure by about 20%, and usually too steep.", "With Te and Bi, spin–orbit coupling can change an edge and its shift.", "Each shift, and each change of the cell, is from the static crystal, whose atoms are at rest. A band edge's shift is positive upward in energy. The edges' wave vectors are the ground state's, and a real or warm crystal may order its valleys otherwise. Excitons, spin–orbit coupling and the phonons' anharmonicity are left out.", "Fröhlich's binding, αħω, is what the field of the polar phonons alone would give a carrier at its band edge, and is only for comparison. Its mass is the square of the mean of √m over directions and over the edge's bands, a polar phonon's energy from the edge.", "A band edge's k is in the reciprocal vectors of the cell that is given.", "The remaining notes are on the crystal's structure and ground state.", "Without spin–orbit coupling, the gap in r²SCAN of a compound of Pb, Bi or Po can be far wider than the real one, as it is in PbTe and Bi₂Te₃.", "With spin–orbit coupling a gap in r²SCAN is usually too narrow, so it needn't be nearer the real one than the gap without."], "caution": "Some of these results are doubtful; see the notes after them.", "structure": {"cell": {"a": 3.989, "c": 12.79}, "sites": [["Bi", "4e", 0, 0, 0.3458], ["O", "4d", 0, 0.5, 0.25], ["Te", "2a", 0, 0, 0]], "relaxed_in": "r²SCAN", "starting_structure": "a calculated one from the Materials Project"}, "values": {"slope_at_300_K_meV_per_K": null, "zero_point_shift_meV": null, "shift_at_300_K_meV": null}, "ground_state": {"method": "r²SCAN", "program": "our DFT code", "energy_above_hull_meV_per_atom": 0, "band_gap_eV": 0.13, "band_gap_with_spin_orbit_eV": 0.0, "magnetic_order": "none"}, "notes_on_the_results": {"notes": ["No value is given.", "In VASP's runs for the vibrations its gap is only 0.13 eV, which is under the 0.2 eV from which we trust the theory.", "The run's numbers follow all the same, and may be far off.", "At a fixed lattice, zero-point motion moves the valence edge (at a point near k = (0.52, 0, 0)) by +44 meV and the conduction edge (at the zone-boundary point k = (0.5, 0.5, 0)) by −16, and so the gap by −59.", "At 300 K these are +4, +92 and +88 meV.", "For comparison, the long-range field of polar phonons alone would bind a hole by 38 meV (α = 1.3, with ⟨√m⟩² = 0.56 electron masses), and an electron by 21 meV (α = 0.68, with ⟨√m⟩² = 0.18 electron masses).", "That is Fröhlich's αħω, with ε∞ = 13.4, an ε₀ of about 320, which is too large to be sure of, and a mean polar phonon of 30 meV.", "The phonons' mean energy is 23 meV.", "The atoms' root mean square displacements along one axis at 0 and 300 K are, in pm: O 5.8 and 9.0; Te 4.3 and 11.2; Bi 3.5 and 10.5.", "The thermal expansion is left out, since in the learned potential PET-OMAD, which relaxes the structure in place of DFT, some modes change so steeply with strain that the approximation fails by 300 K, as it does near a soft mode or in a very anharmonic crystal.", "Taken at face value it gives a mean linear coefficient of 39.6 × 10⁻⁶/K.", "Without the expansion there are no totals.", "At a fixed lattice, the gap changes by +0.506 meV/K near 300 K.", "None of these shifts is settled.", "Halving that mesh moves the shifts at 0 and 300 K by 27 and 10 meV, and the slope by 0.07 meV/K.", "Another valley lies close to the conduction edge, and may shift differently.", "The valence edge's shift was taken 0.05 Å⁻¹ from it, at the nearest point that the sums' meshes hold, which makes it less sure.", "The gap is narrower than any on which the supercell's one wave vector has been tested, so that may screen the vibrations wrongly.", "In VASP's runs for the vibrations, the gap between the wave vectors of the ground state's edges is 0.13 eV before any shift."]}, "run_times": {"this_property": ["Our DFT code, r²SCAN single point (5 atoms, 243 k-points): 5 s on 4 vCPUs (Intel Xeon).", "Our DFT code, r²SCAN DFPT permittivity and Born charges with their ground state (5 atoms, 243 k-points, 2,048-point k-mesh for the field's response in a reduced basis): 92 s on 16 vCPUs (AMD EPYC).", "The learned potential PET-OMAD, relaxation, and quasi-harmonic phonons in supercells (5-atom unit cell): 42 s on 4 vCPUs (Intel Xeon).", "Our DFT code, r²SCAN single point with band energies, 3 runs (5 atoms, 243 k-points): from 3 s to 4 s (both of those: bands at 3 k-points) on 4 vCPUs (Intel Xeon), summing to 11 s."]}}